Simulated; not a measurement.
{"formula": "Ir2ZnGa2", "space_group": "P4/mbm", "property": "optical response and colour of a metal", "method": {"name": "r²SCAN", "program": "dft", "known_error": "In our tests on 21 metals, its reflectance near 633 nm missed the measured one by 4 percentage points in the median, but by 19 to 28 in copper, TiN and AuAl₂, and in an earlier test by 38 in VN."}, "notes": ["The spectrum is that of independent particles, without local fields or spin–orbit coupling. The free electrons' damping isn't calculated, but taken as 0.1 eV. The transitions between bands are smeared by 0.1 eV, and their lifetimes, which would smooth peaks and dips, are left out.", "The lowest plasmon is taken as the first energy at which ε₁ rises through zero with an ε₂ under 2, or under 5 if that zero is sharp. The strongest peak of energy loss can lie far higher. Over 8 eV ε₁ often grazes zero, so the plasmon can be many eV wide, and another zero could have counted. Its energy hasn't been tested against measurement."], "structure": {"cell": {"a": 7.093, "c": 2.955}, "sites": [["Ir", "4g", 0.1533, 0.6533, 0], ["Zn", "2a", 0, 0, 0], ["Ga", "4h", 0.3545, 0.8545, 0.5]], "relaxed_in": "r²SCAN", "starting_structure": "a calculated one from the Alexandria database"}, "values": {"unscreened_plasma_energy_of_free_electrons_eV": 5.32, "least_unscreened_plasma_energy_over_polarisations_eV": 4.7, "polarisation_of_plasmon_and_onset": "across c", "lowest_plasmon_eV": 18.62, "interband_onset_eV": null, "reflectance_percent": {"450 nm": 48, "550 nm": 53, "633 nm": 55, "650 nm": 55}, "permittivity_at_633_nm": {"ε1": -4.8, "ε2": 15}, "interband_ε2": {"0.5 eV": 61, "0.75 eV": 41, "1 eV": 22, "1.25 eV": 16, "1.5 eV": 19, "2 eV": 14, "3 eV": 8.2, "5 eV": 9.6}, "plasmonic_quality_−ε1/ε2_at_633_nm": 0.32, "colour_CIELAB": {"L*": 78, "a*": -1, "b*": 5, "C*": 5}, "sunlight_absorbed_by_an_opaque_piece_percent": 42, "daylight_through_a_10_nm_film_percent": 30, "width_of_hyperbolic_range_eV": 0.0, "absorption_of_a_small_sphere_in_water_um2_per_um3": {"400 to 700 nm": 17, "700 to 1350 nm": 6.8}, "mean_interband_ε2_from_800_to_2500_nm": 30}, "ground_state": {"method": "r²SCAN", "program": "dft", "energy_above_hull_meV_per_atom": 66, "magnetic_order": "none"}, "notes_on_the_results": {"notes": ["A reflectance is a flat surface's at normal incidence, and the colour is that of its mirror reflection in daylight. They and ε are means over polarisations. The film is free-standing, and the sunlight is AM1.5G. The sphere is far smaller than the wavelength, and a value for a range is a mean over photon energy.", "The crystal is so anisotropic that the film is calculated from the whole tensor of ε, and not from its mean. The film's value is the daylight that passes through flat grains which are much wider than the wavelength, averaged over all their orientations, for unpolarised light that falls face on. A single crystal 10 nm thick would pass 23 to 37%, depending on its orientation. A film whose grains are far smaller than its thickness would pass 30%, by Bruggeman's effective medium. We haven't tested either model of the grains against a measured film, and grains of a size between them can give a value outside both.", "The free electrons' plasma energy is 5.32 eV (5.6 across c and 4.7 along c). The plasmon is given for light polarised across c, where the crystal conducts best. That polarisation's ε₁ first rises through zero at 3.86 eV, but with an ε₂ of 6.8 that is too damped to count as a plasmon. The lowest zero that is sharp, or has little loss, is the plasmon at 18.62 eV. By axis, the lowest plasmons are: none under 8 eV (a zero at 3.86 eV is too damped) across c and 1.15 eV along c.", "Up to 8 eV, the mean ε₂ of the transitions between bands has local peaks of 21 at 1.6 eV, 13 at 4.5 eV and 11 at 6.3 eV. For light polarised across c, the ε₂ of the transitions between bands is already over 1 at 0.3 eV, the lowest energy that is looked at, so no onset is given. A clear window, in which it stays under 1 just above the plasmon, is looked for only where the plasmon lies under 5 eV.", "At 633 nm, by axis, ε is −12 + 20i across c and 9.1 + 6.1i along c. Depending on the polarisation, it reflects 67% across c and 31% along c, a contrast of 36 points.", "Between 0.5 and 5 eV, a small sphere of it in water absorbs with its most prominent peak at 3.88 eV, where its cross-section for each volume is 36 μm² per μm³ and ε is 0.11 + 6.6i for the polarisation that absorbs most. The sphere's plasmon needs ε₁ near −3.5 and a small ε₂.", "From 1.16 eV to 3.85 eV, ε₁ is negative for one polarisation and positive for another, and that is the widest of several such stretches. But to count as hyperbolic it has to be larger in size than ε₂ in both, and no such range is 0.05 eV wide. Within that stretch it comes nearest at 1.23 eV, where ε is −16 + 24i across c and 2.4 + 3.6i along c."]}, "run_times": {"this_property": ["r²SCAN single point with independent-particle optics (10 atoms, 400 k-points, 200-point k-mesh for the optics, 141 bands, k·p interpolation between the k-points): 1.8 min on 4 vCPUs (AMD EPYC)."]}}